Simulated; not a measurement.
{"material": "monolayer MoTe₂ on Pd(100)", "family": "contacts to monolayer semiconductors", "design": {"channel": "MoTe2", "contact": "Pd", "face": "(100)"}, "system": "monolayer MoTe₂ on Pd(100)", "channel": "MoTe₂", "contact": "Pd", "contact_structure": "fcc", "contact_face": "(100)", "method": "One unstrained sheet on a slab of the contact, relaxed in r²SCAN+rVV10 by our DFT code, with 0.1 eV of Gaussian smearing, from a structure that the learned potential PET-MAD had chosen and relaxed. The free sheet's HSE06 band edges, with spin–orbit shifts from r²SCAN in VASP, are placed by the electrostatic potential at the sheet's innermost atoms. The values are the cells' weighted mean.", "check_against_measurements": {"summary": "Against published spectra of 18 monolayers on clean conductors (such as those of Bruix et al.), hole barriers were 0.20 eV off (root mean square, and 0.64 at worst), and the change from one channel to another 0.13 eV off, while three monolayer transistors' electron barriers (Xing et al. and Liu et al.) were 0.16 to 0.63 eV under the calculated ones. The change from one contact to another is much less sure: in those spectra it was 0.23 eV off, no better than predicting no change (0.20), and in devices, mostly of thicker flakes that were calculated as one sheet, it was 0.34 eV off against 0.42, a gain that rests on one laboratory's series, with only 5 of 14 large calculated changes measured at half their size or more. One more measured contact gave no result, as its relaxation didn't settle. A later comparison, with one spectrum each of MoSSe, WSSe, PtTe₂, phosphorene, arsenene and PbI₂ (such as that of Sakano et al.), was worse: their hole barriers were 0.38 eV off (0.73 for phosphorene), and a change of channel 0.41 eV, against 0.73 for predicting none. Beyond those, only the dichalcogenides of Mo and W, PtSe₂, InSe and GaSe were compared. The other properties, the metallic compounds and most of the other contacts weren't.", "properties": {"electron barrier": {"bar": "missed, with an error of 0.23 eV in a change of contact in spectra, against 0.20 for predicting no change, though it met the bar in devices and, over all the spectra, for a change of channel", "least_change_taken_as_resolved": "0.45 eV"}, "hole barrier": {"bar": "missed, with an error of 0.23 eV in a change of contact in spectra, against 0.20 for predicting no change, though it met the bar in devices and, over all the spectra, for a change of channel", "least_change_taken_as_resolved": "0.45 eV"}}, "failed": {"a barrier's change between two contacts, against spectra": "an error in a change of 0.23 eV, against a bar of 0.40 and 0.20 for predicting no change, though it beat that against devices"}}, "limits": "This is an ideal, clean and static contact to an undoped sheet, unlike a metal that is evaporated straight onto one. The free sheet's edges are moved rigidly, which leaves out the contact's screening of the gap and the mixing of their states. Barriers read from transistors can be far lower. Only Fe, Co and Ni have spin, and no charge density wave is looked for. The sheet can shift one thin slab's work function by up to about 0.3 eV.", "caution": "Some of these results are doubtful; see the notes after them.", "definitions": "The electron barrier is the sheet's conduction edge less the Fermi level, and the hole barrier the Fermi level less its valence edge. The spacing is between the two facing planes of atoms. The work of separation parts the two without letting either relax.", "free_sheet": {"lattice_A": [3.539, 3.539], "ionisation_energy_eV": 5.079, "electron_affinity_eV": 3.703}, "values": {"electron_barrier_eV": 0.839, "hole_barrier_eV": 0.536, "work_function_of_slab_underside_eV": 5.18, "vacuum_level_change_on_adding_sheet_eV": -0.716, "rigid_work_of_separation_J_per_m2": 1.735, "spacing_between_outer_planes_A": 2.335}, "cells": [{"contact_thickness": "5 planes", "contact_strains": [0.009, -0.023], "area_A2": 119.3, "weight": 0.5, "values": {"electron_barrier_eV": 0.835, "hole_barrier_eV": 0.541, "work_function_of_slab_underside_eV": 5.176, "vacuum_level_change_on_adding_sheet_eV": -0.717, "rigid_work_of_separation_J_per_m2": 1.717, "spacing_between_outer_planes_A": 2.338}, "largest_force_eV_per_A": 0.01, "structure_from_learned_potential": {"cell_A": [[-0.0, 6.129, 0.0], [-19.463, -3.065, 0.0], [0.0, 0.0, 27.985]], "symbols": ["Mo", "Te", "Te", "Mo", "Te", "Te", "Mo", "Te", "Te", "Mo", "Te", "Te", "Mo", "Te", "Te", "Mo", "Te", "Te", "Mo", "Te", "Te", "Mo", "Te", "Te", "Mo", "Te", "Te", "Mo", "Te", "Te", "Mo", "Te", "Te", "Pd", "Pd", "Pd", "Pd", "Pd", "Pd", "Pd", "Pd", "Pd", "Pd", "Pd", "Pd", "Pd", "Pd", "Pd", "Pd", "Pd", "Pd", "Pd", "Pd", "Pd", "Pd", "Pd", "Pd", "Pd", "Pd", "Pd", "Pd", "Pd", "Pd", "Pd", "Pd", "Pd", "Pd", "Pd", "Pd", "Pd", "Pd", "Pd", "Pd", "Pd", "Pd", "Pd", "Pd", "Pd", "Pd", "Pd", "Pd", "Pd", "Pd", "Pd", "Pd", "Pd", "Pd", "Pd", "Pd", "Pd", "Pd", "Pd", "Pd", "Pd", "Pd", "Pd", "Pd", "Pd", "Pd", "Pd", "Pd", "Pd", "Pd", "Pd", "Pd", "Pd", "Pd", "Pd", "Pd", "Pd", "Pd", "Pd", "Pd"], "positions_A": [[-18.579, 4.949, 19.207], [-18.577, 7.009, 20.985], [-18.556, 6.998, 17.43], [-15.005, 4.975, 19.166], [-14.973, 7.004, 20.965], [-15.037, 7.003, 17.305], [-16.769, 8.005, 19.204], [-16.767, 10.068, 20.981], [-16.802, 10.056, 17.435], [-11.476, 4.953, 19.062], [-11.425, 7.02, 20.828], [-11.506, 7.014, 17.298], [-13.273, 8.043, 19.107], [-13.202, 10.073, 20.908], [-13.286, 10.092, 17.273], [-7.929, 4.995, 18.998], [-7.939, 6.998, 20.817], [-7.916, 7.02, 17.062], [-9.657, 8.037, 19.011], [-9.662, 10.071, 20.803], [-9.725, 10.087, 17.204], [-4.399, 4.946, 19.086], [-4.441, 7.005, 20.856], [-4.39, 6.984, 17.298], [-6.201, 8.019, 19.032], [-6.206, 10.066, 20.818], [-6.152, 10.055, 17.207], [-0.882, 4.979, 19.173], [-0.907, 7.004, 20.974], [-0.819, 7.024, 17.307], [-2.617, 8.024, 19.125], [-2.673, 10.062, 20.92], [-2.584, 10.07, 17.298], [-2.414, 4.997, 14.909], [-1.214, 2.493, 15.006], [0.016, -0.009, 14.944], [-4.834, 3.837, 14.915], [-3.622, 1.357, 14.884], [-7.291, 2.68, 14.962], [-6.064, 0.185, 14.975], [-10.983, 4.017, 14.898], [-9.749, 1.54, 14.996], [-8.518, -0.961, 14.981], [-13.398, 2.85, 14.904], [-12.188, 0.367, 14.877], [-15.831, 1.736, 14.931], [-14.597, -0.766, 15.02], [-18.244, 0.567, 14.906], [-17.031, -1.906, 14.906], [-1.825, 0.67, 12.93], [-0.608, 4.31, 12.93], [-18.855, -1.245, 12.93], [-4.258, -0.479, 12.93], [-3.041, 3.16, 12.93], [-6.69, 4.501, 12.93], [-5.474, 2.011, 12.93], [-10.34, -0.287, 12.93], [-9.123, 3.352, 12.93], [-7.907, 0.862, 12.93], [-12.773, -1.437, 12.93], [-11.556, 2.203, 12.93], [-15.206, 3.544, 12.93], [-13.989, 1.054, 12.93], [-17.639, 2.394, 12.93], [-16.422, -0.096, 12.93], [-1.216, 2.49, 10.944], [0.0, 0.0, 10.944], [-18.247, 0.575, 10.944], [-3.649, 1.341, 10.944], [-2.433, 4.98, 10.944], [-6.082, 0.192, 10.944], [-4.866, 3.831, 10.944], [-9.732, 1.532, 10.944], [-8.515, -0.958, 10.944], [-7.299, 2.682, 10.944], [-12.165, 0.383, 10.944], [-10.948, 4.022, 10.944], [-14.598, -0.766, 10.944], [-13.381, 2.873, 10.944], [-17.03, -1.915, 10.944], [-15.814, 1.724, 10.944], [-0.608, 4.31, 8.96], [-18.855, -1.245, 8.96], [-17.639, 2.394, 8.96], [-3.041, 3.16, 8.96], [-1.825, 0.67, 8.96], [-5.474, 2.011, 8.96], [-4.258, -0.479, 8.96], [-9.123, 3.352, 8.96], [-7.907, 0.862, 8.96], [-6.69, 4.501, 8.96], [-11.556, 2.203, 8.96], [-10.34, -0.287, 8.96], [-13.989, 1.054, 8.96], [-12.773, -1.437, 8.96], [-16.422, -0.096, 8.96], [-15.206, 3.544, 8.96], [0.0, 0.0, 7.0], [-18.247, 0.575, 7.0], [-17.03, -1.915, 7.0], [-2.433, 4.98, 7.0], [-1.216, 2.49, 7.0], [-4.866, 3.831, 7.0], [-3.649, 1.341, 7.0], [-8.515, -0.958, 7.0], [-7.299, 2.682, 7.0], [-6.082, 0.192, 7.0], [-10.948, 4.022, 7.0], [-9.732, 1.532, 7.0], [-13.381, 2.873, 7.0], [-12.165, 0.383, 7.0], [-15.814, 1.724, 7.0], [-14.598, -0.766, 7.0]]}, "structure_after_dft": {"cell_A": [[-0.0, 6.129, 0.0], [-19.463, -3.065, 0.0], [0.0, 0.0, 27.985]], "symbols": ["Mo", "Te", "Te", "Mo", "Te", "Te", "Mo", "Te", "Te", "Mo", "Te", "Te", "Mo", "Te", "Te", "Mo", "Te", "Te", "Mo", "Te", "Te", "Mo", "Te", "Te", "Mo", "Te", "Te", "Mo", "Te", "Te", "Mo", "Te", "Te", "Pd", "Pd", "Pd", "Pd", "Pd", "Pd", "Pd", "Pd", "Pd", "Pd", "Pd", "Pd", "Pd", "Pd", "Pd", "Pd", "Pd", "Pd", "Pd", "Pd", "Pd", "Pd", "Pd", "Pd", "Pd", "Pd", "Pd", "Pd", "Pd", "Pd", "Pd", "Pd", "Pd", "Pd", "Pd", "Pd", "Pd", "Pd", "Pd", "Pd", "Pd", "Pd", "Pd", "Pd", "Pd", "Pd", "Pd", "Pd", "Pd", "Pd", "Pd", "Pd", "Pd", "Pd", "Pd", "Pd", "Pd", "Pd", "Pd", "Pd", "Pd", "Pd", "Pd", "Pd", "Pd", "Pd", "Pd", "Pd", "Pd", "Pd", "Pd", "Pd", "Pd", "Pd", "Pd", "Pd", "Pd", "Pd", "Pd", "Pd"], "positions_A": [[-18.589, 4.94, 19.168], [-18.58, 7.006, 20.941], [-18.56, 6.991, 17.403], [-15.015, 4.969, 19.125], [-14.979, 6.998, 20.928], [-15.057, 6.989, 17.28], [-16.772, 7.996, 19.162], [-16.776, 10.063, 20.936], [-16.817, 10.05, 17.406], [-11.486, 4.936, 19.013], [-11.431, 7.012, 20.774], [-11.51, 7.01, 17.274], [-13.286, 8.033, 19.063], [-13.21, 10.064, 20.867], [-13.306, 10.076, 17.253], [-7.929, 5.006, 18.959], [-7.942, 7.003, 20.792], [-7.902, 7.023, 17.058], [-9.65, 8.036, 18.962], [-9.673, 10.072, 20.763], [-9.721, 10.097, 17.181], [-4.381, 4.94, 19.047], [-4.439, 7.003, 20.82], [-4.376, 6.992, 17.28], [-6.197, 8.015, 18.999], [-6.202, 10.069, 20.782], [-6.133, 10.057, 17.198], [-0.886, 4.979, 19.134], [-0.907, 7.004, 20.944], [-0.826, 7.013, 17.287], [-2.61, 8.031, 19.09], [-2.668, 10.064, 20.895], [-2.577, 10.066, 17.27], [-2.422, 4.998, 14.893], [-1.226, 2.489, 14.992], [0.014, -0.0, 14.929], [-4.845, 3.833, 14.907], [-3.633, 1.348, 14.873], [-7.299, 2.684, 14.953], [-6.087, 0.189, 14.972], [-10.976, 4.021, 14.89], [-9.735, 1.53, 14.982], [-8.519, -0.966, 14.963], [-13.387, 2.854, 14.89], [-12.178, 0.374, 14.863], [-15.826, 1.733, 14.915], [-14.583, -0.758, 14.995], [-18.245, 0.568, 14.894], [-17.023, -1.904, 14.891], [-1.825, 0.67, 12.916], [-0.608, 4.31, 12.916], [-18.855, -1.245, 12.916], [-4.258, -0.479, 12.916], [-3.041, 3.16, 12.916], [-6.69, 4.501, 12.916], [-5.474, 2.011, 12.916], [-10.34, -0.287, 12.916], [-9.123, 3.352, 12.916], [-7.907, 0.862, 12.916], [-12.773, -1.437, 12.916], [-11.556, 2.203, 12.916], [-15.206, 3.544, 12.916], [-13.989, 1.054, 12.916], [-17.639, 2.394, 12.916], [-16.422, -0.096, 12.916], [-1.216, 2.49, 10.946], [0.0, 0.0, 10.946], [-18.247, 0.575, 10.946], [-3.649, 1.341, 10.946], [-2.433, 4.98, 10.946], [-6.082, 0.192, 10.946], [-4.866, 3.831, 10.946], [-9.732, 1.532, 10.946], [-8.515, -0.958, 10.946], [-7.299, 2.682, 10.946], [-12.165, 0.383, 10.946], [-10.948, 4.022, 10.946], [-14.598, -0.766, 10.946], [-13.381, 2.873, 10.946], [-17.03, -1.915, 10.946], [-15.814, 1.724, 10.946], [-0.608, 4.31, 8.989], [-18.855, -1.245, 8.989], [-17.639, 2.394, 8.989], [-3.041, 3.16, 8.989], [-1.825, 0.67, 8.989], [-5.474, 2.011, 8.989], [-4.258, -0.479, 8.989], [-9.123, 3.352, 8.989], [-7.907, 0.862, 8.989], [-6.69, 4.501, 8.989], [-11.556, 2.203, 8.989], [-10.34, -0.287, 8.989], [-13.989, 1.054, 8.989], [-12.773, -1.437, 8.989], [-16.422, -0.096, 8.989], [-15.206, 3.544, 8.989], [0.0, 0.0, 7.044], [-18.247, 0.575, 7.044], [-17.03, -1.915, 7.044], [-2.433, 4.98, 7.044], [-1.216, 2.49, 7.044], [-4.866, 3.831, 7.044], [-3.649, 1.341, 7.044], [-8.515, -0.958, 7.044], [-7.299, 2.682, 7.044], [-6.082, 0.192, 7.044], [-10.948, 4.022, 7.044], [-9.732, 1.532, 7.044], [-13.381, 2.873, 7.044], [-12.165, 0.383, 7.044], [-15.814, 1.724, 7.044], [-14.598, -0.766, 7.044]]}}, {"contact_thickness": "6 planes", "contact_strains": [0.009, -0.023], "area_A2": 119.3, "weight": 0.5, "values": {"electron_barrier_eV": 0.844, "hole_barrier_eV": 0.532, "work_function_of_slab_underside_eV": 5.183, "vacuum_level_change_on_adding_sheet_eV": -0.716, "rigid_work_of_separation_J_per_m2": 1.754, "spacing_between_outer_planes_A": 2.333}, "largest_force_eV_per_A": 0.011, "structure_from_learned_potential": {"cell_A": [[-0.0, 6.129, 0.0], [-19.463, -3.065, 0.0], [0.0, 0.0, 29.97]], "symbols": ["Mo", "Te", "Te", "Mo", "Te", "Te", "Mo", "Te", "Te", "Mo", "Te", "Te", "Mo", "Te", "Te", "Mo", "Te", "Te", "Mo", "Te", "Te", "Mo", "Te", "Te", "Mo", "Te", "Te", "Mo", "Te", "Te", "Mo", "Te", "Te", "Pd", "Pd", "Pd", "Pd", "Pd", "Pd", "Pd", "Pd", "Pd", "Pd", "Pd", "Pd", "Pd", "Pd", "Pd", "Pd", "Pd", "Pd", "Pd", "Pd", "Pd", "Pd", "Pd", "Pd", "Pd", "Pd", "Pd", "Pd", "Pd", "Pd", "Pd", "Pd", "Pd", "Pd", "Pd", "Pd", "Pd", "Pd", "Pd", "Pd", "Pd", "Pd", "Pd", "Pd", "Pd", "Pd", "Pd", "Pd", "Pd", "Pd", "Pd", "Pd", "Pd", "Pd", "Pd", "Pd", "Pd", "Pd", "Pd", "Pd", "Pd", "Pd", "Pd", "Pd", "Pd", "Pd", "Pd", "Pd", "Pd", "Pd", "Pd", "Pd", "Pd", "Pd", "Pd", "Pd", "Pd", "Pd", "Pd", "Pd", "Pd", "Pd", "Pd", "Pd", "Pd", "Pd", "Pd", "Pd", "Pd", "Pd", "Pd", "Pd", "Pd", "Pd", "Pd", "Pd"], "positions_A": [[-18.579, 4.951, 21.192], [-18.577, 7.01, 22.97], [-18.556, 6.999, 19.414], [-15.005, 4.976, 21.151], [-14.973, 7.005, 22.95], [-15.037, 7.004, 19.29], [-16.769, 8.006, 21.189], [-16.767, 10.069, 22.966], [-16.802, 10.057, 19.42], [-11.476, 4.954, 21.047], [-11.425, 7.022, 22.812], [-11.506, 7.015, 19.283], [-13.273, 8.044, 21.091], [-13.202, 10.074, 22.893], [-13.286, 10.093, 19.257], [-7.929, 4.996, 20.983], [-7.939, 6.999, 22.801], [-7.916, 7.021, 19.046], [-9.656, 8.038, 20.995], [-9.662, 10.072, 22.787], [-9.725, 10.088, 19.188], [-4.399, 4.947, 21.071], [-4.44, 7.006, 22.84], [-4.39, 6.985, 19.283], [-6.2, 8.02, 21.017], [-6.207, 10.068, 22.803], [-6.151, 10.056, 19.192], [-0.882, 4.98, 21.158], [-0.907, 7.005, 22.96], [-0.819, 7.026, 19.292], [-2.617, 8.025, 21.11], [-2.673, 10.063, 22.905], [-2.584, 10.071, 19.283], [-2.414, 4.997, 16.893], [-1.214, 2.492, 16.99], [0.015, -0.009, 16.929], [-4.834, 3.837, 16.899], [-3.622, 1.357, 16.868], [-7.291, 2.68, 16.946], [-6.063, 0.185, 16.96], [-10.983, 4.017, 16.882], [-9.749, 1.54, 16.98], [-8.518, -0.961, 16.965], [-13.397, 2.85, 16.888], [-12.189, 0.366, 16.861], [-15.831, 1.736, 16.915], [-14.598, -0.766, 17.004], [-18.244, 0.567, 16.89], [-17.032, -1.906, 16.889], [-1.825, 0.67, 14.915], [-0.608, 4.31, 14.915], [-18.855, -1.245, 14.915], [-4.258, -0.479, 14.915], [-3.041, 3.16, 14.915], [-6.69, 4.501, 14.915], [-5.474, 2.011, 14.915], [-10.34, -0.287, 14.915], [-9.123, 3.352, 14.915], [-7.907, 0.862, 14.915], [-12.773, -1.437, 14.915], [-11.556, 2.203, 14.915], [-15.206, 3.544, 14.915], [-13.989, 1.054, 14.915], [-17.639, 2.394, 14.915], [-16.422, -0.096, 14.915], [-1.216, 2.49, 12.926], [0.0, 0.0, 12.926], [-18.247, 0.575, 12.926], [-3.649, 1.341, 12.926], [-2.433, 4.98, 12.926], [-6.082, 0.192, 12.926], [-4.866, 3.831, 12.926], [-9.732, 1.532, 12.926], [-8.515, -0.958, 12.926], [-7.299, 2.682, 12.926], [-12.165, 0.383, 12.926], [-10.948, 4.022, 12.926], [-14.598, -0.766, 12.926], [-13.381, 2.873, 12.926], [-17.03, -1.915, 12.926], [-15.814, 1.724, 12.926], [-0.608, 4.31, 10.942], [-18.855, -1.245, 10.942], [-17.639, 2.394, 10.942], [-3.041, 3.16, 10.942], [-1.825, 0.67, 10.942], [-5.474, 2.011, 10.942], [-4.258, -0.479, 10.942], [-9.123, 3.352, 10.942], [-7.907, 0.862, 10.942], [-6.69, 4.501, 10.942], [-11.556, 2.203, 10.942], [-10.34, -0.287, 10.942], [-13.989, 1.054, 10.942], [-12.773, -1.437, 10.942], [-16.422, -0.096, 10.942], [-15.206, 3.544, 10.942], [0.0, 0.0, 8.96], [-18.247, 0.575, 8.96], [-17.03, -1.915, 8.96], [-2.433, 4.98, 8.96], [-1.216, 2.49, 8.96], [-4.866, 3.831, 8.96], [-3.649, 1.341, 8.96], [-8.515, -0.958, 8.96], [-7.299, 2.682, 8.96], [-6.082, 0.192, 8.96], [-10.948, 4.022, 8.96], [-9.732, 1.532, 8.96], [-13.381, 2.873, 8.96], [-12.165, 0.383, 8.96], [-15.814, 1.724, 8.96], [-14.598, -0.766, 8.96], [-18.855, -1.245, 7.0], [-17.639, 2.394, 7.0], [-16.422, -0.096, 7.0], [-1.825, 0.67, 7.0], [-0.608, 4.31, 7.0], [-4.258, -0.479, 7.0], [-3.041, 3.16, 7.0], [-7.907, 0.862, 7.0], [-6.69, 4.501, 7.0], [-5.474, 2.011, 7.0], [-10.34, -0.287, 7.0], [-9.123, 3.352, 7.0], [-12.773, -1.437, 7.0], [-11.556, 2.203, 7.0], [-15.206, 3.544, 7.0], [-13.989, 1.054, 7.0]]}, "structure_after_dft": {"cell_A": [[-0.0, 6.129, 0.0], [-19.463, -3.065, 0.0], [0.0, 0.0, 29.97]], "symbols": ["Mo", "Te", "Te", "Mo", "Te", "Te", "Mo", "Te", "Te", "Mo", "Te", "Te", "Mo", "Te", "Te", "Mo", "Te", "Te", "Mo", "Te", "Te", "Mo", "Te", "Te", "Mo", "Te", "Te", "Mo", "Te", "Te", "Mo", "Te", "Te", "Pd", "Pd", "Pd", "Pd", "Pd", "Pd", "Pd", "Pd", "Pd", "Pd", "Pd", "Pd", "Pd", "Pd", "Pd", "Pd", "Pd", "Pd", "Pd", "Pd", "Pd", "Pd", "Pd", "Pd", "Pd", "Pd", "Pd", "Pd", "Pd", "Pd", "Pd", "Pd", "Pd", "Pd", "Pd", "Pd", "Pd", "Pd", "Pd", "Pd", "Pd", "Pd", "Pd", "Pd", "Pd", "Pd", "Pd", "Pd", "Pd", "Pd", "Pd", "Pd", "Pd", "Pd", "Pd", "Pd", "Pd", "Pd", "Pd", "Pd", "Pd", "Pd", "Pd", "Pd", "Pd", "Pd", "Pd", "Pd", "Pd", "Pd", "Pd", "Pd", "Pd", "Pd", "Pd", "Pd", "Pd", "Pd", "Pd", "Pd", "Pd", "Pd", "Pd", "Pd", "Pd", "Pd", "Pd", "Pd", "Pd", "Pd", "Pd", "Pd", "Pd", "Pd", "Pd", "Pd"], "positions_A": [[-18.589, 4.942, 21.14], [-18.58, 7.007, 22.914], [-18.56, 6.994, 19.376], [-15.014, 4.969, 21.098], [-14.978, 6.999, 22.901], [-15.056, 6.989, 19.254], [-16.772, 7.996, 21.136], [-16.776, 10.064, 22.909], [-16.815, 10.05, 19.38], [-11.485, 4.936, 20.987], [-11.431, 7.012, 22.747], [-11.507, 7.012, 19.248], [-13.286, 8.034, 21.035], [-13.209, 10.065, 22.84], [-13.305, 10.079, 19.225], [-7.93, 5.009, 20.935], [-7.942, 7.005, 22.767], [-7.901, 7.025, 19.034], [-9.649, 8.038, 20.938], [-9.673, 10.073, 22.739], [-9.718, 10.098, 19.155], [-4.38, 4.941, 21.02], [-4.438, 7.003, 22.794], [-4.376, 6.993, 19.254], [-6.197, 8.016, 20.974], [-6.202, 10.07, 22.755], [-6.134, 10.059, 19.172], [-0.886, 4.98, 21.108], [-0.906, 7.005, 22.917], [-0.826, 7.016, 19.259], [-2.61, 8.032, 21.063], [-2.668, 10.065, 22.868], [-2.576, 10.067, 19.243], [-2.422, 5.001, 16.872], [-1.226, 2.488, 16.974], [0.016, -0.004, 16.907], [-4.844, 3.832, 16.884], [-3.633, 1.35, 16.851], [-7.298, 2.682, 16.931], [-6.086, 0.185, 16.951], [-10.978, 4.023, 16.867], [-9.736, 1.534, 16.96], [-8.52, -0.964, 16.939], [-13.387, 2.852, 16.868], [-12.178, 0.373, 16.841], [-15.827, 1.736, 16.894], [-14.583, -0.758, 16.976], [-18.244, 0.566, 16.87], [-17.023, -1.901, 16.868], [-1.825, 0.67, 14.892], [-0.608, 4.31, 14.892], [-18.855, -1.245, 14.892], [-4.258, -0.479, 14.892], [-3.041, 3.16, 14.892], [-6.69, 4.501, 14.892], [-5.474, 2.011, 14.892], [-10.34, -0.287, 14.892], [-9.123, 3.352, 14.892], [-7.907, 0.862, 14.892], [-12.773, -1.437, 14.892], [-11.556, 2.203, 14.892], [-15.206, 3.544, 14.892], [-13.989, 1.054, 14.892], [-17.639, 2.394, 14.892], [-16.422, -0.096, 14.892], [-1.216, 2.49, 12.92], [0.0, 0.0, 12.92], [-18.247, 0.575, 12.92], [-3.649, 1.341, 12.92], [-2.433, 4.98, 12.92], [-6.082, 0.192, 12.92], [-4.866, 3.831, 12.92], [-9.732, 1.532, 12.92], [-8.515, -0.958, 12.92], [-7.299, 2.682, 12.92], [-12.165, 0.383, 12.92], [-10.948, 4.022, 12.92], [-14.598, -0.766, 12.92], [-13.381, 2.873, 12.92], [-17.03, -1.915, 12.92], [-15.814, 1.724, 12.92], [-0.608, 4.31, 10.959], [-18.855, -1.245, 10.959], [-17.639, 2.394, 10.959], [-3.041, 3.16, 10.959], [-1.825, 0.67, 10.959], [-5.474, 2.011, 10.959], [-4.258, -0.479, 10.959], [-9.123, 3.352, 10.959], [-7.907, 0.862, 10.959], [-6.69, 4.501, 10.959], [-11.556, 2.203, 10.959], [-10.34, -0.287, 10.959], [-13.989, 1.054, 10.959], [-12.773, -1.437, 10.959], [-16.422, -0.096, 10.959], [-15.206, 3.544, 10.959], [0.0, 0.0, 9.004], [-18.247, 0.575, 9.004], [-17.03, -1.915, 9.004], [-2.433, 4.98, 9.004], [-1.216, 2.49, 9.004], [-4.866, 3.831, 9.004], [-3.649, 1.341, 9.004], [-8.515, -0.958, 9.004], [-7.299, 2.682, 9.004], [-6.082, 0.192, 9.004], [-10.948, 4.022, 9.004], [-9.732, 1.532, 9.004], [-13.381, 2.873, 9.004], [-12.165, 0.383, 9.004], [-15.814, 1.724, 9.004], [-14.598, -0.766, 9.004], [-18.855, -1.245, 7.057], [-17.639, 2.394, 7.057], [-16.422, -0.096, 7.057], [-1.825, 0.67, 7.057], [-0.608, 4.31, 7.057], [-4.258, -0.479, 7.057], [-3.041, 3.16, 7.057], [-7.907, 0.862, 7.057], [-6.69, 4.501, 7.057], [-5.474, 2.011, 7.057], [-10.34, -0.287, 7.057], [-9.123, 3.352, 7.057], [-12.773, -1.437, 7.057], [-11.556, 2.203, 7.057], [-15.206, 3.544, 7.057], [-13.989, 1.054, 7.057]]}}], "notes_on_the_results": {"notes": ["the sheet is chemically bound, by over 1 J/m², so mixed states may lie in its gap, and the barriers only say where the free sheet's edges would lie"]}, "run_times": ["starting structure from the learned potential PET-MAD, 2 runs (113 to 129 atoms): 75 to 81 s each on 16 vCPUs (AMD EPYC, Intel Xeon).", "r²SCAN+rVV10 relaxation in our DFT code, 2 runs (113 to 129 atoms): 1,493 to 2,859 s each on 60 vCPUs (AMD EPYC).", "r²SCAN+rVV10 single point in our DFT code, 2 runs (113 to 129 atoms): 580 to 1,276 s each on 60 vCPUs (AMD EPYC).", "r²SCAN+rVV10 single points on the whole and its two parts in our DFT code, 2 runs (113 to 129 atoms): 717 to 818 s each on 60 vCPUs (AMD EPYC)."]}